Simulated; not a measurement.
{"formula": "Ba2AlTaO6", "space_group": "R-3m", "property": "electric field gradients and quadrupole couplings", "method": {"name": "r²SCAN", "program": "dft", "known_error": "In our tests on 74 crystals, 83 quadrupole couplings of various elements lay typically 10% from the measured ones, and within 25% four times in five, though small ones can be far off."}, "notes": ["The gradients are for atoms at rest. Vzz is the tensor's principal value of largest size. A coupling is the size of eQVzz/h, for the isotope's tabulated quadrupole moment Q (Stone, IAEA, INDC(NDS)-0833, 2021). A site's number counts its element's sites in the structure's order.", "Spin–orbit coupling is left out, which can move the gradients at and beside Ta. In our tests it moved some heavy elements' by next to nothing, and Bi's in Bi₂Se₃ by over half.", "The remaining notes are on the crystal's structure and ground state.", "In a wide-gap oxide of Ti, V, Nb, Ta, Mo or W, the gap in r²SCAN is typically 0 to 15% below the measured edge of absorption, by our tests."], "caution": "The crystal's structure or ground state is in some doubt; see the notes after the results.", "values": {"sites": {"Ba1": {"Vzz_1e21_V_per_m2": 4.76, "asymmetry": 0.0, "isotope": "137Ba", "quadrupole_coupling_size_MHz": 27.2, "highest_NQR_line_MHz": 13.6}, "Ba2": {"Vzz_1e21_V_per_m2": -0.2, "asymmetry": 0.0, "isotope": "137Ba", "quadrupole_coupling_size_MHz": 1.15, "highest_NQR_line_MHz": 0.573}, "Al1": {"Vzz_1e21_V_per_m2": 0.35, "asymmetry": 0.0, "Vzz_axis": "along c", "isotope": "27Al", "quadrupole_coupling_size_MHz": 1.24, "highest_NQR_line_MHz": 0.371}, "Al2": {"Vzz_1e21_V_per_m2": -0.96, "asymmetry": 0.0, "Vzz_axis": "along c", "isotope": "27Al", "quadrupole_coupling_size_MHz": 3.42, "highest_NQR_line_MHz": 1.03}, "Ta": {"Vzz_1e21_V_per_m2": -0.99, "asymmetry": 0.0, "isotope": "181Ta", "quadrupole_coupling_size_MHz": 76.0, "highest_NQR_line_MHz": 16.3}, "O1": {"Vzz_1e21_V_per_m2": -2.21, "asymmetry": 0.21, "isotope": "17O", "quadrupole_coupling_size_MHz": 1.37, "highest_NQR_line_MHz": 0.407}, "O2": {"Vzz_1e21_V_per_m2": 2.15, "asymmetry": 0.15, "isotope": "17O", "quadrupole_coupling_size_MHz": 1.33, "highest_NQR_line_MHz": 0.398}}}, "structure": {"cell": {"a": 5.757, "c": 28.121}, "sites": [["Ba", "6c", 0, 0, 0.1324], ["Ba", "6c", 0, 0, 0.2824], ["Al", "3a", 0, 0, 0], ["Al", "3b", 0, 0, 0.5], ["Ta", "6c", 0, 0, 0.4065], ["O", "18h", 0.1484, 0.8516, 0.4567], ["O", "18h", 0.1632, 0.8368, 0.0388]], "relaxed_in": "r²SCAN", "starting_structure": "a calculated one from the Alexandria database"}, "ground_state": {"method": "r²SCAN", "program": "dft", "energy_above_hull_meV_per_atom": 28, "magnetic_order": "none"}, "notes_on_the_results": {"notes": ["By Löwdin's projections, Al1's p orbital along the axis of Vzz holds 0.44 electrons, and the two across it 0.44 each on average; Al2's p orbital along the axis of Vzz holds 0.48 electrons, and the two across it 0.45 each on average. These counts move charge from anions to cations, so they compare only between sites with like neighbours, and to about 0.03 electron. In our tests an imbalance of under 0.2 electron followed the gradient poorly.", "The remaining notes are on the crystal's structure and ground state.", "Another structure of this formula, one from Alexandria in space group Fm-3m, lies 28 meV per atom below the crystal."]}, "run_times": {"this_property": ["r²SCAN single point with electric field gradients (20 atoms, 196 k-points): 19 s on 4 vCPUs (AMD EPYC).", "r²SCAN single point (20 atoms, 196 k-points): 22 s on 4 vCPUs (AMD EPYC).", "Together these used 2.7 vCPU-minutes."]}}